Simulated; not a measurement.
{"formula": "Bi2Ga4O9", "space_group": "Pbam", "property": "surface energy and band edges", "of": {"face": "(1 0 0)", "termination": "Bi, with GaO at 1.41 Å beneath it as cut"}, "method": {"name": "r²SCAN on a slab, with HSE06 for the band edges that are marked so", "program": "dft", "known_error": "In our tests on ten faces, ionisation energies were on average 0.4 eV off in HSE06 and 0.8 in r²SCAN, and up to 1.1 and 1.7 too low (MgO), and seven faces' affinities 0.3 and 0.4 eV off on average, and up to 0.9 and 1.2; the surface energy is untested."}, "notes": ["The band edges are the crystal's own, and leave out the face's states in the gap.", "The cut isn't flat, but goes round some atoms.", "The slab is bare and stoichiometric. A learned potential (PET-OMat) chose its cut and starting positions, from which r²SCAN relaxed it, with its middle held. A reconstruction may have been missed.", "The remaining notes are on the crystal's structure and ground state.", "With spin–orbit coupling a gap in r²SCAN is usually too narrow, so it needn't be nearer the real one than the gap without."], "caution": "The crystal's structure or ground state is in some doubt; see the notes after the results.", "values": {"surface_energy_J_per_m2": 0.98, "ionisation_energy_eV": 5.44, "electron_affinity_eV": 2.02, "ionisation_energy_hse06_eV": 5.99, "electron_affinity_hse06_eV": 1.74, "gap_at_face_eV": 2.84, "filled_surface_states_above_valence_top_eV": 0.59, "tensile_surface_stress_averaged_over_directions_N_per_m": -0.3, "outer_atoms_move_out_from_slab_middle_A": {"Bi": -0.09}}, "structure": {"cell": {"a": 7.965, "b": 8.311, "c": 5.906}, "sites": [["Bi", "4g", 0.1748, 0.3297, 0], ["Ga", "4e", 0, 0, 0.2582], ["Ga", "4h", 0.1492, 0.6632, 0.5], ["O", "2d", 0, 0.5, 0.5], ["O", "4g", 0.1473, 0.0685, 0], ["O", "4h", 0.1321, 0.0927, 0.5], ["O", "8i", 0.1301, 0.7929, 0.2433]], "relaxed_in": "r²SCAN", "starting_structure": "a calculated one from the Materials Project", "slab": {"atoms": 90, "thickness_A": 23.9, "surface_cell": {"a": 5.91, "b": 8.31, "gamma": 90.0}}}, "ground_state": {"method": "r²SCAN", "program": "dft", "energy_above_hull_meV_per_atom": 0, "magnetic_order": "none"}, "notes_on_the_results": {"notes": ["Relaxing forms new Ga–O bonds of 1.93 Å in place of severed ones.", "The cut breaks 4.1 Bi–O (2.18 Å) and 4.1 Ga–O (1.84 Å) bonds per nm², besides 8.1 Bi–O (3.00 Å) contacts, for the two new faces together.", "The values leave out spin–orbit coupling, which takes the crystal's gap from 3.43 to 3.27 eV, and can move both band edges.", "The remaining notes are on the crystal's structure and ground state.", "The crystal's relaxation began in space group Pnma with 60 atoms in the primitive cell, and ended within 0.03 Å of the higher symmetry of space group Pbam.", "The ground state's band edges weren't searched for again with spin–orbit coupling, so its gap with that may be too wide.", "Without spin–orbit coupling, a wide gap in r²SCAN of an oxide of Bi is typically within about 10% of the measured edge of absorption."]}, "run_times": {"this_property": ["The learned potential PET-OMat, first guess at the structure, which DFT may not use (30 atoms): 8 s on 4 vCPUs (Intel Xeon).", "The learned potential PET-OMat, screening and relaxations of candidate slabs, 3 runs (at most 128 atoms): from 4.4 min (1 face) to 16 min (13 faces) on 16 vCPUs (AMD EPYC), summing to 25 min.", "r²SCAN relaxation in a fixed cell, 6 runs (cell with vacuum): from 24 s (60 atoms, 6 k-points, 6 steps) to 55 s (90 atoms, 6 k-points, 7 steps) on 16 vCPUs (AMD EPYC), summing to 3.9 min.", "r²SCAN single point, 7 runs (cell with vacuum): from 12 s (60 atoms, 4 k-points) to 43 s (90 atoms, 12 k-points) on 16 vCPUs (AMD EPYC), summing to 2.9 min.", "r²SCAN single point, 5 runs: from 17 s (30 atoms, 36 k-points) to 51 s (60 atoms, 6 k-points, cell with vacuum) on 4 vCPUs (AMD EPYC), summing to 2.6 min.", "r²SCAN single point with band energies, 3 runs (90 atoms, cell with vacuum): from 51 s (9 k-points, bands at 16 k-points) to 2.0 min (12 k-points, bands at 22 k-points) on 16 vCPUs (AMD EPYC), summing to 4.6 min.", "r²SCAN single point with band energies, 2 runs (30 atoms, bands at 1 k-point): 14 s (16 k-points) and 16 s (24 k-points) on 4 vCPUs (AMD EPYC).", "HSE06 single point with band energies (30 atoms, 16 k-points, bands at 2 k-points): 26 s on 16 vCPUs (AMD EPYC).", "HSE06 single point, 3 runs (60 atoms, cell with vacuum): from 81 s (4 k-points) to 1.8 min (6 k-points) on 16 vCPUs (AMD EPYC), summing to 4.9 min.", "Together these used 11 vCPU-hours.", "These runs were for 3 cuts of its faces together."]}}